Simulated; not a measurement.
{"formula": "Ir2SnGe", "space_group": "Pmmn", "property": "orbital make-up of the electronic states", "method": {"name": "r²SCAN, with Löwdin's projections of the states", "program": "our DFT code", "known_error": "In our tests on 61 crystals, our DFT code and VASP agreed within 0.05 eV on a centre and 1 point on a share nine times in ten, but another choice of orbitals often changes a share by 10 to 60% of itself, and typically moves a centre by 0.1 eV, or by 0.3 for an early metal's d and 0.7 for a metal's p."}, "notes": ["Our DFT code projects the states on free atoms' orbitals, made orthogonal by Löwdin's method, and our own script averages over energy, so counts and shares are approximate.", "A shell's centre is the mean energy of the middle 80% of its filled states, over all its element's atoms, and its marks are the means around their 10% and 90% points. Its count includes its share of the bonds, so a formally empty shell has one too.", "Energies are from the Fermi level, and states are counted down to −12 eV, or −17 for Sn 5s, Sn 5p, Ge 4s and Ge 4p. A shell may have gaps between its marks, so its centre is a mean and needn't be a level. Weight in a distant band can pull a mark far out, and the centre too.", "Densities of states are of both spins, and are converged to about 5%, except beside narrow peaks and in dips. Those at the Fermi level are averaged over about 0.1 eV, so beside a steep edge they take in its tail.", "The rest of the states lies in shells that aren't named, such as most elements' outer s, or in no orbital, as between the atoms. Most metals' empty p shells aren't projected on, so their neighbours' counts and shares take in part of that weight.", "These states are calculated without spin–orbit coupling, which would split Ir 5d and Sn 5p."], "structure": {"origin_choice": 2, "cell": {"a": 3.84, "b": 5.647, "c": 6.466}, "sites": [["Ir", "4e", 0.25, 0.5012, 0.2112], ["Sn", "2a", 0.25, 0.25, 0.5758], ["Ge", "2b", 0.25, 0.75, 0.8939]], "relaxed_in": "r²SCAN", "starting_structure": "a calculated one from the Open Quantum Materials Database"}, "values": {"filled_shells": {"Ir 5d": {"electrons_per_atom": 8.2, "centre_eV": -2.98, "lower_mark_eV": -5.6, "upper_mark_eV": -1.1}, "Sn 5s": {"electrons_per_atom": 1.4, "centre_eV": -7.99, "lower_mark_eV": -9.9, "upper_mark_eV": -4.0}, "Sn 5p": {"electrons_per_atom": 2.5, "centre_eV": -3.9, "lower_mark_eV": -7.7, "upper_mark_eV": -1.4}, "Ge 4s": {"electrons_per_atom": 1.4, "centre_eV": -9.79, "lower_mark_eV": -11.4, "upper_mark_eV": -4.6}, "Ge 4p": {"electrons_per_atom": 2.6, "centre_eV": -4.64, "lower_mark_eV": -7.3, "upper_mark_eV": -1.9}}, "states_at_the_fermi_level_per_eV_per_atom": 0.29, "mean_states_per_eV_per_atom_in_ranges_from_the_fermi_level": {"−1.5 to 0 eV": 0.67, "−0.3 to 0 eV": 0.27, "0 to 0.3 eV": 0.3, "0 to 1.5 eV": 0.34}, "shares_at_the_fermi_level_percent": {"Ir 5d": 53, "Sn 5p": 16, "Ge 4p": 15, "Ge 4s": 4, "Sn 5s": 4, "the rest": 8}, "states_at_the_fermi_level_per_eV_per_atom_of_its_element": {"Ir 5d": 0.3, "Sn 5s": 0.044, "Sn 5p": 0.18, "Ge 4s": 0.051, "Ge 4p": 0.17}}, "ground_state": {"method": "r²SCAN", "program": "our DFT code", "energy_above_hull_meV_per_atom": 8, "magnetic_order": "none"}, "notes_on_the_results": {"notes": ["Within 1.5 eV of the Fermi level the density of states, per eV and atom and averaged over about 0.1 eV, is highest (1.38) at −1.45 eV. Within 1.5 eV of the Fermi level it is lowest (0.27) at −0.25 eV.", "The remaining notes are on the crystal's structure and ground state.", "The crystal's relaxation began in space group P2_1/m with 8 atoms in the primitive cell, and ended within 0.03 Å of the higher symmetry of space group Pmmn.", "The crystal lies 8 meV per atom above another structure of this formula, one built by analogy with a form of Rh₂SnGe, in space group P2_1/c."]}, "run_times": {"this_property": ["Our DFT code, r²SCAN single point with density of states (8 atoms, 378 k-points, 2,040-point k-mesh for the density of states): 28 s on 16 vCPUs (AMD EPYC)."]}}